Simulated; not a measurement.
{"formula": "Ca2V2O7", "space_group": "C2/m", "property": "large polarons", "method": {"name": "r²SCAN, by Fröhlich's model and Feynman's solution of it, from the band masses, the Born charges and the vibrations at Γ", "program": "dft", "known_error": "In our tests on six simple semiconductors and halides, the electrons' coupling lay within 20% of the value that follows from measurements in five (listed by Devreese, arXiv:cond-mat/0004497) and was half of it in CuCl (whose measured phonon we took from memory), and holes, edges of d or f bands and compounds of Pb, Bi or Po weren't tested."}, "notes": ["Masses are in electron masses, at the polar phonons' energy from each band edge, and α is the Fröhlich coupling. The model leaves out short-range forces, which can trap a carrier whatever its α.", "Here k is in the reciprocal vectors of the cell that is given.", "The remaining notes are on the crystal's structure and ground state.", "In our tests on thirteen oxides of pentavalent V, the gap in r²SCAN was from 13% narrower than the measured one to 30% wider, and more often wider."], "values": {"electron_frohlich_coupling": 4.8, "electron_polaron_binding_meV": 342, "electron_polaron_mass_m_e": null, "hole_frohlich_coupling": null, "hole_polaron_binding_meV": null, "hole_polaron_mass_m_e": null, "mean_longitudinal_polar_phonon_meV": 67}, "structure": {"cell": {"a": 7.221, "b": 9.262, "c": 4.951, "beta": 102.31}, "sites": [["Ca", "4g", 0, 0.3054, 0], ["V", "4i", 0.225, 0, 0.4105], ["O", "2c", 0, 0, 0.5], ["O", "4i", 0.3864, 0, 0.7123], ["O", "8j", 0.2408, 0.1503, 0.2227]], "relaxed_in": "r²SCAN", "starting_structure": "a calculated one from the Alexandria database"}, "ground_state": {"method": "r²SCAN", "program": "dft", "energy_above_hull_meV_per_atom": 0, "magnetic_order": "none"}, "notes_on_the_results": {"notes": ["ε∞ is 3.49 and ε₀ is 8.94, and 1/ε∞ − 1/ε₀, as a mean over directions, is 0.175. The longitudinal polar modes that screen most lie between 31 and 122 meV. One mean stands for them only roughly.", "Electrons, at the zone-boundary point k = (0.5, 0.5, 0): the conductivity mass is 3.0, and α uses ⟨√m⟩² = 3.3. Summed over the polar modes, α is 4.80, and with a mean phonon of 66 meV the length √(ħ/2mω) is 4.2 Å. The polaron is bound by 342 meV, and its mass is 20. With the band's anisotropy, the coupling adds to the polaron's mass, to first order, as α = 6.56 would in a round band. By direction and band, the masses run from about 1.3 to 34 or more, so one mass stands for them only roughly. The polaron's mass counts as no value, since at so strong a coupling it rises steeply with any error in α, and the carrier may trap itself. Another valley at the zone-boundary point k = (0, 1, 0.5), 0.07 eV further from the gap, is left out.", "Holes, at Γ: the conductivity mass is 5.1, and α uses ⟨√m⟩² = 5.1. Summed over the polar modes, α is 5.90, and with a mean phonon of 67 meV the length √(ħ/2mω) is 3.3 Å. The polaron is bound by 440 meV, and its mass is 42. With the band's anisotropy, the coupling adds to the polaron's mass, to first order, as α = 7.10 would in a round band. By direction and band, the masses run from about 1.8 to 9.7 or more, so one mass stands for them only roughly. The polaron's binding and mass are unsure, since so strongly coupled a carrier may well trap itself and hop, which a large polaron's model doesn't describe. Many carriers would lie further from the edge than the band was followed, so the conductivity mass and the polaron's mass are rough. None of these numbers for the holes counts as a value, since in r²SCAN another valley at a point near k = (0, 0, 0.5), or a flat stretch of the band, lies within 0.05 eV of their edge, and the model leaves that out.", "Each band within 0.12 eV of an edge is calculated out to 0.4 Å⁻¹ from it, and interpolated smoothly between the calculated directions. The conductivity mass is from the carriers' mean squared speed in those bands, by Boltzmann's weights. Their kT is set to two fifths of the phonons' energy, so that a parabolic band's current would be carried at that energy.", "For the coupling and the range of masses, a band is taken as a parabola in each direction, which understates α and the polaron's mass where it flattens further out. Where it doesn't reach the phonons' energy, the parabola is fitted where it comes nearest to that, and is rough. In the coupling, a split-off band counts by its Boltzmann factor at 300 K, or is left out if it's over 0.04 eV away and flat in some direction. A polaron's mass is the conductivity mass times the factor that Feynman's whole solution gives for the ellipsoid that best fits its band."]}, "run_times": {"this_property": ["r²SCAN DFPT Γ-point phonons, permittivity and Born charges with their ground state (11 atoms, 60 k-points, further k-points of its own for the field's response): 19 s on 16 vCPUs (AMD EPYC).", "r²SCAN single point with band energies (11 atoms, 60 k-points, bands at 189 k-points): 8 s on 16 vCPUs (AMD EPYC).", "r²SCAN single point with band energies, 6 runs (11 atoms, 60 k-points): from 8 s (bands at 15 k-points) to 22 s (bands at 105 k-points) on 4 vCPUs (AMD EPYC), summing to 64 s.", "Together these used 11 vCPU-minutes."]}}